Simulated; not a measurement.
{"material": "amorphous SiO₂/largely crystalline HfO₂ with an oxide layer of 50% Cs and 50% Sc", "family": "dipole layers between amorphous silica and largely crystalline hafnia", "design": {"dopant": "Cs", "codopant": "Sc", "share": 50}, "added_cations_1e14_per_cm2": {"Cs": 3.63, "Sc": 3.63}, "method": "Learned potentials made this structure. NEP89 quenched the two films, and PET-MAD relaxed them, and then, with every mass set to 25 u, melted the middle of the stack at 5000 K, held it at 3200 K for 4.5 ps, cooled it to 1400 K in 9 ps and then to 100 K, and relaxed it. r²SCAN at 500 eV (PAW, Γ point, dipole correction) then relaxed it for up to 12 steps, towards 0.12 eV/Å. Atoms tagged 0 stayed where the potentials put them, and those tagged 2 moved as one body. The undoped stacks' and crystalline oxides' values were calculated beforehand in the DFT code, with the same PAW files. A threshold shift is the vacuum step of a blank, which is the same stack with a layer of HfO₂, less this stack's.", "check_against_measurements": "This method missed its check: for six elements, differences between mean shifts were 0.32 V off, where 0.25 was allowed and predicting no change gives 0.44. That supports a large change's direction, and not its size. The other quantities are unchecked. No measured shift was compared for Cs. Measured with Sc alone, in other stacks: −0.05 V for a whole film of its oxide, with fixed charge taken out (Adachi et al., ECS Transactions 11(4), 157, 2007).", "limits": "There is no silicon channel, gate metal or fixed charge, and the layer was put at the interface by hand. The potentials have no explicit long-range electrostatics. PET-MAD's energies favour large dipoles more than r²SCAN's do, so it probably exaggerates differences between layers. The slab's free faces can set its gap. The melt's height is fixed by an assumed volume for each oxide, which the added thickness mostly repeats.", "note": "This is one small glass. Its step scatters from glass to glass by 0.6 to 1.2 V, depending on the layer, so only the mean of many is a prediction. A state's shares are as the DFT code divides it among the atoms, and another division would give other shares.", "zero_of_the_shifts": "The blank only adds HfO₂ to HfO₂, which should shift nothing, yet its vacuum step lies 0.26 ± 0.05 V from that of the stack with no layer, for an unknown cause. So the zero of these shifts is unsure by about that much, and those from the blank were mostly more negative than the measured ones.", "threshold_shift_of_all_cells_V": {"mean": -1.004, "standard_error": 0.094, "cells": 127, "mean_from_the_stack_with_no_layer": -0.738}, "r2SCAN": {"vacuum_step_hafnia_less_silica_eV": 0.923, "slab_gap_eV": 2.785, "highest_filled_state_shares": {"O": 0.89, "Si": 0.0, "Hf": 0.01, "Sc": 0.05, "Cs": 0.05}, "lowest_empty_state_shares": {"O": 0.68, "Si": 0.29, "Hf": 0.0, "Sc": 0.0, "Cs": 0.02}, "threshold_shift_V": -1.873, "largest_force_left_eV_per_angstrom": 0.075, "dopants": {"Cs": {"effective_coordination_number": 4.74, "oxygen_bond_angstrom": 3.043, "share_of_its_oxygens_on_Si": 0.41, "share_of_its_oxygens_on_Hf": 0.59}, "Sc": {"effective_coordination_number": 4.91, "oxygen_bond_angstrom": 2.067, "share_of_its_oxygens_on_Si": 0.06, "share_of_its_oxygens_on_Hf": 0.88}}, "Si_O_Si_bridges": 47, "oxygens_on_one_Si": 2, "O_O_bonds": 0}, "structure_from_the_learned_potentials": {"cell_angstrom": [10.5, 10.5, 30.0], "elements": "O O O O Si O O Si O O O Si O O Si O O Si O O O O O O O O O O Si O Si O Si O O Si O Si O O O O Si O Si O O Si O O Si Si Si O O Si O O O O O Si Si O Si Si O Si Si Si O O O O O O O O O O Hf Hf Hf Hf Hf O Hf O O Hf Hf O O O O O O O O Hf O O O Hf Hf O Hf O O Hf Hf O Hf O O Hf O O O O O O Hf O O Hf Hf Hf O O Hf Hf Hf O Hf O O O O O O O O O Sc O O O Sc Sc O O O Cs O Cs O Cs Cs Sc", "tags": "0100001010110000100011001011011001110111011010101010100011111110001101102121212122212111221212222211221212211112222121111221121121112222111112211111111111111111", "positions_angstrom": [[1.927, 1.31, 7.849], [7.194, 5.566, 12.724], [3.949, 4.829, 6.078], [0.362, 1.265, 5.728], [1.901, 1.433, 6.216], [4.692, 8.739, 5.594], [7.209, 7.993, 11.5], [2.369, 4.428, 6.208], [0.48, 0.965, 12.558], [0.579, 6.617, 7.652], [0.591, 6.106, 12.06], [6.539, 6.47, 11.533], [9.398, 4.539, 7.429], [5.057, 4.369, 8.279], [8.849, 8.543, 6.274], [2.846, 0.21, 5.702], [0.935, 8.79, 12.297], [0.757, 1.27, 8.966], [10.086, 7.746, 5.552], [2.122, 8.178, 6.073], [9.008, 9.6, 12.655], [9.315, 4.164, 12.026], [7.41, 8.107, 5.641], [7.438, 3.297, 8.654], [5.796, 2.816, 10.453], [5.612, 6.641, 6.888], [4.845, 7.94, 9.746], [2.533, 7.281, 10.889], [5.364, 5.053, 6.848], [1.348, 3.542, 12.043], [6.355, 1.813, 11.634], [6.166, 9.104, 7.712], [8.04, 3.655, 7.177], [2.696, 1.177, 11.182], [0.186, 4.871, 9.793], [9.845, 8.899, 9.14], [9.86, 1.13, 8.161], [0.063, 9.938, 13.091], [7.148, 0.408, 11.428], [0.568, 2.196, 10.207], [2.357, 2.89, 5.654], [8.622, 9.55, 9.966], [8.018, 4.145, 13.025], [6.804, 4.389, 6.367], [1.326, 1.943, 11.619], [1.598, 4.3, 7.664], [3.898, 9.297, 11.856], [5.981, 8.136, 6.404], [4.957, 1.222, 12.252], [1.528, 5.65, 5.453], [4.073, 0.304, 11.235], [9.491, 1.085, 6.574], [6.198, 4.021, 9.427], [8.904, 10.156, 6.122], [3.611, 9.394, 7.9], [0.962, 7.053, 6.134], [7.129, 2.826, 12.608], [10.448, 7.681, 10.068], [8.257, 4.03, 14.579], [0.612, 10.011, 9.269], [6.551, 5.438, 10.237], [7.969, 9.49, 11.416], [4.02, 7.822, 11.137], [8.875, 8.168, 7.848], [4.966, 9.235, 8.791], [0.256, 5.11, 8.167], [4.962, 6.775, 11.971], [0.231, 4.654, 11.412], [3.306, 9.262, 6.3], [0.973, 7.516, 11.31], [4.842, 0.043, 9.811], [8.444, 2.309, 6.354], [2.541, 6.632, 24.485], [2.57, 0.317, 20.716], [2.537, 1.382, 24.488], [4.133, 3.111, 18.778], [6.038, 9.072, 24.543], [6.08, 2.811, 20.441], [4.286, 1.422, 22.533], [4.432, 0.562, 18.658], [9.539, 5.261, 23.013], [4.289, 2.675, 24.117], [0.79, 7.924, 24.115], [0.804, 6.944, 20.401], [7.788, 7.925, 24.115], [9.554, 0.288, 20.899], [7.747, 6.667, 20.484], [7.796, 0.132, 18.91], [7.788, 1.425, 22.533], [0.789, 2.674, 24.116], [7.784, 1.685, 20.352], [2.539, 9.072, 24.547], [9.306, 7.982, 20.366], [0.79, 4.146, 22.727], [0.785, 1.423, 22.531], [2.539, 3.823, 24.545], [9.538, 6.629, 24.485], [7.786, 6.674, 22.53], [0.874, 5.611, 18.912], [0.804, 1.755, 20.402], [6.037, 6.631, 24.485], [9.539, 3.82, 24.538], [9.572, 5.499, 20.867], [2.541, 0.011, 23.018], [9.669, 9.581, 19.23], [6.038, 1.382, 24.488], [6.039, 5.261, 23.014], [3.567, 2.332, 15.683], [9.53, 2.8, 20.581], [5.845, 9.583, 18.971], [4.322, 1.721, 20.387], [7.788, 9.397, 22.727], [6.039, 0.011, 23.018], [9.539, 9.069, 24.539], [6.039, 3.823, 24.542], [9.615, 4.271, 19.049], [4.287, 6.672, 22.528], [6.464, 9.175, 17.138], [2.521, 5.548, 20.933], [6.113, 3.955, 16.974], [4.174, 8.436, 18.818], [4.288, 4.145, 22.728], [4.288, 7.923, 24.115], [0.636, 0.467, 18.83], [0.821, 8.404, 18.968], [7.789, 2.675, 24.116], [2.495, 9.564, 19.009], [7.968, 3.101, 16.506], [4.289, 9.395, 22.728], [2.567, 2.854, 20.763], [2.539, 4.324, 19.344], [4.294, 6.98, 20.359], [9.54, 0.01, 23.016], [0.793, 9.397, 22.729], [2.539, 5.26, 23.015], [7.788, 4.147, 22.726], [5.98, 0.278, 20.828], [5.99, 5.546, 20.902], [9.325, 1.498, 16.314], [6.242, 8.003, 20.188], [2.556, 8.026, 20.649], [9.539, 1.378, 24.488], [0.788, 6.672, 22.531], [9.475, 9.376, 17.197], [0.44, 0.071, 16.542], [6.59, 1.477, 16.216], [0.345, 9.913, 14.63], [4.187, 5.619, 18.919], [7.849, 0.071, 16.815], [4.827, 2.225, 17.016], [0.907, 3.128, 18.835], [2.21, 9.912, 17.064], [7.967, 2.856, 18.622], [1.004, 3.646, 15.394], [7.785, 5.521, 18.896], [4.494, 4.173, 13.915], [9.41, 4.382, 17.061], [8.118, 6.848, 16.132], [4.16, 9.756, 15.103], [5.97, 4.366, 19.012]]}, "structure_after_r2SCAN": {"cell_angstrom": [10.5, 10.5, 30.0], "elements": "O O O O Si O O Si O O O Si O O Si O O Si O O O O O O O O O O Si O Si O Si O O Si O Si O O O O Si O Si O O Si O O Si Si Si O O Si O O O O O Si Si O Si Si O Si Si Si O O O O O O O O O O Hf Hf Hf Hf Hf O Hf O O Hf Hf O O O O O O O O Hf O O O Hf Hf O Hf O O Hf Hf O Hf O O Hf O O O O O O Hf O O Hf Hf Hf O O Hf Hf Hf O Hf O O O O O O O O O Sc O O O Sc Sc O O O Cs O Cs O Cs Cs Sc", "tags": "0100001010110000100011001011011001110111011010101010100011111110001101102121212122212111221212222211221212211112222121111221121121112222111112211111111111111111", "positions_angstrom": [[1.927, 1.31, 7.849], [7.219, 5.6, 12.672], [3.949, 4.829, 6.078], [0.362, 1.265, 5.728], [1.901, 1.433, 6.216], [4.692, 8.739, 5.594], [7.185, 8.02, 11.448], [2.369, 4.428, 6.208], [0.465, 0.952, 12.515], [0.579, 6.617, 7.652], [0.567, 6.104, 12.048], [6.538, 6.49, 11.501], [9.398, 4.539, 7.429], [5.057, 4.369, 8.279], [8.849, 8.543, 6.274], [2.846, 0.21, 5.702], [0.92, 8.787, 12.297], [0.757, 1.27, 8.966], [10.086, 7.746, 5.552], [2.122, 8.178, 6.073], [8.995, 9.599, 12.627], [9.302, 4.149, 12.001], [7.41, 8.107, 5.641], [7.438, 3.297, 8.654], [5.77, 2.818, 10.434], [5.612, 6.641, 6.888], [4.811, 7.927, 9.711], [2.515, 7.276, 10.871], [5.364, 5.053, 6.848], [1.342, 3.541, 12.019], [6.329, 1.834, 11.638], [6.166, 9.104, 7.712], [8.04, 3.655, 7.177], [2.681, 1.156, 11.141], [0.182, 4.868, 9.781], [9.84, 8.906, 9.156], [9.86, 1.13, 8.161], [0.044, 9.942, 13.086], [7.141, 0.438, 11.411], [0.57, 2.197, 10.194], [2.357, 2.89, 5.654], [8.614, 9.584, 9.945], [8.006, 4.165, 13.009], [6.804, 4.389, 6.367], [1.328, 1.943, 11.613], [1.598, 4.3, 7.664], [3.894, 9.286, 11.83], [5.981, 8.136, 6.404], [4.941, 1.217, 12.236], [1.528, 5.65, 5.453], [4.065, 0.297, 11.226], [9.491, 1.085, 6.574], [6.196, 4.023, 9.435], [8.904, 10.156, 6.122], [3.611, 9.394, 7.9], [0.962, 7.053, 6.134], [7.102, 2.862, 12.585], [10.437, 7.684, 10.066], [8.217, 4.079, 14.561], [0.614, 10.008, 9.246], [6.552, 5.454, 10.198], [7.952, 9.516, 11.397], [4.005, 7.812, 11.119], [8.875, 8.168, 7.848], [4.966, 9.235, 8.791], [0.256, 5.11, 8.167], [4.96, 6.772, 11.939], [0.22, 4.646, 11.412], [3.306, 9.262, 6.3], [0.96, 7.515, 11.317], [4.844, 0.039, 9.798], [8.444, 2.309, 6.354], [2.448, 6.766, 24.45], [2.478, 0.441, 20.673], [2.443, 1.517, 24.453], [4.039, 3.219, 18.74], [5.945, 9.207, 24.508], [6.0, 2.926, 20.382], [4.192, 1.557, 22.498], [4.364, 0.673, 18.614], [9.446, 5.395, 22.978], [4.196, 2.81, 24.082], [0.697, 8.059, 24.08], [0.706, 7.053, 20.37], [7.694, 8.06, 24.08], [9.465, 0.407, 20.855], [7.65, 6.768, 20.455], [7.704, 0.227, 18.872], [7.695, 1.559, 22.498], [0.696, 2.809, 24.081], [7.701, 1.786, 20.329], [2.446, 9.207, 24.512], [9.195, 8.085, 20.311], [0.697, 4.281, 22.692], [0.692, 1.558, 22.496], [2.446, 3.958, 24.51], [9.444, 6.764, 24.45], [7.693, 6.809, 22.495], [0.783, 5.717, 18.88], [0.717, 1.863, 20.369], [5.944, 6.766, 24.45], [9.446, 3.955, 24.503], [9.481, 5.618, 20.825], [2.448, 0.145, 22.983], [9.569, 9.689, 19.208], [5.945, 1.517, 24.453], [5.945, 5.396, 22.979], [3.523, 2.423, 15.674], [9.445, 2.919, 20.566], [5.761, 9.685, 18.952], [4.235, 1.837, 20.357], [7.695, 9.532, 22.692], [5.946, 0.146, 22.982], [9.446, 9.204, 24.504], [5.946, 3.957, 24.507], [9.533, 4.379, 19.041], [4.193, 6.807, 22.493], [6.371, 9.252, 17.111], [2.439, 5.677, 20.887], [6.048, 4.026, 16.951], [4.092, 8.547, 18.796], [4.195, 4.28, 22.693], [4.195, 8.058, 24.08], [0.543, 0.566, 18.78], [0.72, 8.515, 18.947], [7.696, 2.81, 24.081], [2.399, 9.655, 19.0], [7.919, 3.164, 16.524], [4.196, 9.53, 22.694], [2.479, 2.977, 20.735], [2.448, 4.433, 19.319], [4.203, 7.088, 20.323], [9.447, 0.145, 22.98], [0.699, 9.532, 22.694], [2.446, 5.395, 22.98], [7.695, 4.282, 22.691], [5.89, 0.398, 20.787], [5.886, 5.66, 20.852], [9.262, 1.563, 16.295], [6.161, 8.112, 20.155], [2.461, 8.146, 20.604], [9.446, 1.513, 24.453], [0.694, 6.806, 22.496], [9.385, 9.448, 17.17], [0.365, 0.136, 16.552], [6.527, 1.557, 16.183], [0.301, 9.934, 14.621], [4.09, 5.734, 18.863], [7.759, 0.131, 16.778], [4.765, 2.27, 17.029], [0.822, 3.226, 18.806], [2.14, 9.977, 17.034], [7.922, 2.927, 18.59], [0.959, 3.69, 15.434], [7.693, 5.615, 18.858], [4.667, 4.576, 14.397], [9.348, 4.472, 17.036], [8.165, 6.929, 16.129], [4.108, 9.882, 15.147], [5.864, 4.484, 18.986]]}, "run_times": ["melt and quench of 2 cells with the learned potential PET-MAD, 64 runs (160 atoms): 2,066 to 4,854 s each on 4 vCPUs (AMD EPYC, Intel Xeon).", "r²SCAN relaxation, 127 runs (160 atoms): 124 to 1,353 s each on 16 vCPUs (AMD EPYC, Intel Xeon).", "HSE06 single point, 4 runs (160 atoms): 469 to 1,361 s each on 16 vCPUs (AMD EPYC, Intel Xeon)."]}